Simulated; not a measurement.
{"material": "amorphous SiO₂/largely crystalline HfO₂ with an oxide layer of 75% Sn and 25% Ga", "family": "dipole layers between amorphous silica and largely crystalline hafnia", "design": {"dopant": "Sn", "codopant": "Ga", "share": 25}, "added_cations_1e14_per_cm2": {"Ga": 1.81, "Sn": 5.44}, "method": "Learned potentials made this structure. NEP89 quenched the two films, and PET-MAD relaxed them, and then, with every mass set to 25 u, melted the middle of the stack at 5000 K, held it at 3200 K for 4.5 ps, cooled it to 1400 K in 9 ps and then to 100 K, and relaxed it. r²SCAN at 500 eV (PAW, Γ point, dipole correction) then relaxed it for up to 12 steps, towards 0.12 eV/Å. Atoms tagged 0 stayed where the potentials put them, and those tagged 2 moved as one body. The undoped stacks' and crystalline oxides' values were calculated beforehand in the DFT code, with the same PAW files. A threshold shift is the vacuum step of a blank, which is the same stack with a layer of HfO₂, less this stack's.", "check_against_measurements": "This method missed its check: for six elements, differences between mean shifts were 0.32 V off, where 0.25 was allowed and predicting no change gives 0.44. That supports a large change's direction, and not its size. The other quantities are unchecked. No measured shift was compared for Ga. No measured shift was compared for Sn.", "limits": "There is no silicon channel, gate metal or fixed charge, and the layer was put at the interface by hand. The potentials have no explicit long-range electrostatics. PET-MAD's energies favour large dipoles more than r²SCAN's do, so it probably exaggerates differences between layers. The slab's free faces can set its gap. The melt's height is fixed by an assumed volume for each oxide, which the added thickness mostly repeats.", "note": "This is one small glass. Its step scatters from glass to glass by 0.6 to 1.2 V, depending on the layer, so only the mean of many is a prediction. A state's shares are as the DFT code divides it among the atoms, and another division would give other shares.", "zero_of_the_shifts": "The blank only adds HfO₂ to HfO₂, which should shift nothing, yet its vacuum step lies 0.26 ± 0.05 V from that of the stack with no layer, for an unknown cause. So the zero of these shifts is unsure by about that much, and those from the blank were mostly more negative than the measured ones.", "threshold_shift_of_all_cells_V": {"mean": 0.114, "standard_error": 0.069, "cells": 120, "mean_from_the_stack_with_no_layer": 0.375}, "r2SCAN": {"vacuum_step_hafnia_less_silica_eV": -1.453, "slab_gap_eV": 2.895, "highest_filled_state_shares": {"O": 0.95, "Si": 0.0, "Hf": 0.05, "Sn": 0.0, "Ga": 0.0}, "lowest_empty_state_shares": {"O": 0.58, "Si": 0.03, "Hf": 0.02, "Sn": 0.35, "Ga": 0.02}, "threshold_shift_V": 0.114, "largest_force_left_eV_per_angstrom": 0.402, "dopants": {"Ga": {"effective_coordination_number": 4.22, "oxygen_bond_angstrom": 1.878, "share_of_its_oxygens_on_Si": 0.33, "share_of_its_oxygens_on_Hf": 0.44}, "Sn": {"effective_coordination_number": 4.66, "oxygen_bond_angstrom": 2.024, "share_of_its_oxygens_on_Si": 0.48, "share_of_its_oxygens_on_Hf": 0.35}}, "Si_O_Si_bridges": 42, "oxygens_on_one_Si": 12, "O_O_bonds": 0}, "structure_from_the_learned_potentials": {"cell_angstrom": [10.5, 10.5, 30.0], "elements": "O Si O O O O Si O O O Si O O O Si O O Si O Si O Si O O O Si O Si Si O Si Si O O O O Si O O O O O Si O O O O O Si Si Si Si O O O O O O O O Si O O Si Si Si O O Si O Si O Hf O O O Hf Hf Hf O O O Hf Hf O O O Hf Hf O O Hf O O O O Hf O O Hf Hf Hf O O O O O O Hf O Hf O O O O O Hf O Hf Hf O Hf O Hf O O O O O O Hf O Hf O O O O O Hf Hf O O O O O O Sn Sn Sn O Ga O O O O Ga O O O O Sn O Sn O Sn O O", "tags": "10101111011001011011101010001011110111000010000100101010010000010110110022222221112212211212111112211222112221112121212121212121221122121211121111111111111111111111111", "positions_angstrom": [[0.904, 8.933, 16.844], [9.276, 6.598, 9.189], [1.19, 9.965, 10.66], [2.996, 5.014, 5.472], [8.518, 3.075, 10.859], [7.959, 7.632, 12.817], [2.091, 3.969, 15.118], [7.688, 0.846, 14.704], [1.563, 6.036, 7.203], [8.692, 6.322, 10.649], [0.147, 0.423, 11.483], [9.256, 2.443, 7.756], [2.486, 1.594, 9.196], [6.479, 7.217, 14.919], [8.118, 1.306, 7.645], [5.723, 9.208, 13.346], [4.306, 4.421, 12.546], [5.619, 5.34, 8.743], [3.131, 8.532, 11.621], [2.831, 9.895, 10.723], [10.465, 7.699, 12.113], [3.418, 9.474, 7.726], [1.991, 3.711, 13.511], [8.483, 7.932, 8.67], [5.66, 2.363, 14.048], [4.455, 5.193, 6.174], [5.246, 6.572, 5.812], [1.819, 4.564, 6.539], [4.568, 2.018, 15.263], [4.248, 5.209, 7.832], [7.05, 1.763, 13.506], [1.572, 2.695, 10.056], [2.195, 5.966, 12.234], [2.491, 3.735, 10.855], [0.328, 7.123, 9.135], [5.51, 6.757, 12.496], [6.435, 7.734, 13.404], [0.697, 1.931, 11.181], [0.644, 3.569, 9.043], [4.739, 2.2, 7.889], [10.146, 8.079, 6.761], [4.772, 8.794, 7.15], [9.173, 6.778, 12.156], [6.522, 4.073, 8.223], [7.016, 1.912, 6.611], [3.622, 9.763, 9.328], [6.17, 6.789, 8.27], [6.973, 1.31, 11.934], [5.922, 2.996, 7.132], [5.887, 7.631, 6.897], [7.964, 1.516, 10.6], [8.675, 8.676, 7.245], [2.173, 8.838, 13.99], [8.685, 10.321, 7.293], [9.164, 0.436, 10.773], [0.257, 4.085, 6.436], [2.465, 3.141, 7.06], [9.355, 5.191, 12.706], [2.119, 8.528, 7.579], [7.323, 1.287, 9.06], [10.026, 3.853, 7.889], [3.101, 0.407, 6.993], [5.366, 3.873, 5.872], [5.499, 5.264, 11.91], [0.922, 7.451, 7.642], [8.375, 4.002, 12.202], [6.862, 4.497, 12.304], [9.201, 5.213, 8.29], [2.706, 4.479, 12.275], [5.372, 5.3, 10.305], [3.167, 1.871, 7.741], [7.318, 8.254, 6.407], [9.742, 2.342, 22.999], [8.387, 9.346, 24.459], [3.136, 5.842, 24.469], [8.387, 5.841, 24.461], [9.755, 5.841, 22.992], [7.086, 4.089, 24.098], [9.755, 9.343, 22.99], [9.464, 5.81, 20.848], [4.423, 7.514, 18.891], [6.93, 9.424, 20.603], [1.84, 7.592, 24.099], [7.092, 7.592, 24.09], [1.426, 4.004, 18.906], [8.328, 0.606, 22.509], [5.937, 2.344, 24.527], [0.346, 2.318, 19.309], [8.254, 7.693, 20.392], [3.079, 4.084, 22.518], [1.723, 2.299, 20.76], [1.832, 0.594, 24.106], [9.375, 3.991, 18.911], [4.166, 9.286, 20.833], [6.996, 5.843, 20.508], [6.809, 3.933, 18.755], [5.48, 9.322, 19.165], [0.685, 2.342, 24.528], [5.608, 4.09, 22.714], [5.479, 2.335, 19.105], [2.896, 4.087, 20.384], [4.503, 5.842, 22.996], [0.359, 4.09, 22.716], [5.947, 5.847, 24.519], [8.302, 3.039, 16.363], [9.479, 2.337, 20.868], [3.091, 7.594, 22.515], [5.606, 0.596, 22.714], [4.49, 2.343, 23.006], [9.943, 5.731, 17.188], [2.852, 0.533, 20.352], [4.279, 5.793, 20.81], [5.948, 9.341, 24.52], [4.324, 0.563, 18.97], [5.618, 7.594, 22.702], [6.869, 0.658, 18.614], [7.085, 0.595, 24.098], [6.904, 2.261, 20.609], [4.502, 9.344, 22.998], [0.284, 9.496, 18.715], [3.128, 2.345, 24.487], [2.911, 7.466, 20.272], [8.329, 4.083, 22.51], [8.035, 4.02, 20.45], [0.695, 5.846, 24.523], [9.535, 0.64, 18.852], [3.136, 9.345, 24.47], [4.236, 2.358, 20.792], [0.359, 0.596, 22.715], [3.078, 0.606, 22.52], [5.64, 5.764, 19.067], [4.322, 4.105, 18.873], [1.834, 4.089, 24.105], [8.379, 2.344, 24.478], [6.975, 5.836, 17.225], [0.369, 7.593, 22.706], [3.867, 0.626, 14.83], [8.342, 7.594, 22.505], [8.155, 0.57, 20.374], [0.24, 5.726, 19.203], [9.469, 9.427, 20.852], [0.695, 9.339, 24.522], [1.729, 5.843, 20.672], [1.718, 6.879, 18.348], [5.494, 1.806, 16.63], [0.705, 3.346, 15.703], [7.103, 7.768, 16.688], [0.36, 9.511, 14.812], [3.845, 9.837, 13.326], [1.531, 0.758, 18.765], [8.382, 4.585, 17.317], [10.415, 0.652, 15.775], [9.751, 7.69, 19.033], [3.448, 0.503, 11.761], [10.415, 7.577, 14.828], [1.73, 7.64, 12.491], [8.337, 9.33, 16.537], [6.937, 7.769, 18.784], [0.034, 0.123, 13.072], [8.426, 2.841, 13.456], [0.934, 6.867, 16.414], [1.734, 9.164, 20.115], [6.957, 0.343, 16.59], [3.473, 3.175, 15.572], [9.636, 2.301, 15.158], [5.698, 9.282, 17.004], [2.162, 5.526, 15.582]]}, "structure_after_r2SCAN": {"cell_angstrom": [10.5, 10.5, 30.0], "elements": "O Si O O O O Si O O O Si O O O Si O O Si O Si O Si O O O Si O Si Si O Si Si O O O O Si O O O O O Si O O O O O Si Si Si Si O O O O O O O O Si O O Si Si Si O O Si O Si O Hf O O O Hf Hf Hf O O O Hf Hf O O O Hf Hf O O Hf O O O O Hf O O Hf Hf Hf O O O O O O Hf O Hf O O O O O Hf O Hf Hf O Hf O Hf O O O O O O Hf O Hf O O O O O Hf Hf O O O O O O Sn Sn Sn O Ga O O O O Ga O O O O Sn O Sn O Sn O O", "tags": "10101111011001011011101010001011110111000010000100101010010000010110110022222221112212211212111112211222112221112121212121212121221122121211121111111111111111111111111", "positions_angstrom": [[1.136, 7.946, 16.804], [9.276, 6.598, 9.189], [1.263, 9.96, 10.761], [2.996, 5.014, 5.472], [8.528, 2.934, 10.838], [7.998, 7.419, 12.91], [2.432, 3.197, 14.995], [7.909, 0.177, 14.348], [1.563, 6.036, 7.203], [8.703, 6.284, 10.641], [0.222, 0.513, 11.432], [9.256, 2.443, 7.756], [2.486, 1.594, 9.196], [6.467, 6.426, 14.713], [8.118, 1.306, 7.645], [5.702, 8.793, 13.603], [4.361, 4.337, 12.581], [5.619, 5.34, 8.743], [3.052, 8.208, 11.507], [2.881, 9.69, 10.766], [10.433, 7.547, 12.216], [3.418, 9.474, 7.726], [2.329, 3.067, 13.376], [8.483, 7.932, 8.67], [5.795, 1.734, 14.015], [4.455, 5.193, 6.174], [5.246, 6.572, 5.812], [1.819, 4.564, 6.539], [4.831, 1.331, 15.284], [4.248, 5.209, 7.832], [7.207, 1.303, 13.397], [1.624, 2.73, 10.012], [2.009, 5.578, 12.562], [2.605, 3.74, 10.77], [0.328, 7.123, 9.135], [5.574, 6.638, 12.264], [6.448, 7.363, 13.4], [0.752, 2.007, 11.146], [0.644, 3.569, 9.043], [4.739, 2.2, 7.889], [10.146, 8.079, 6.761], [4.772, 8.794, 7.15], [9.17, 6.564, 12.18], [6.522, 4.073, 8.223], [7.016, 1.912, 6.611], [3.622, 9.763, 9.328], [6.17, 6.789, 8.27], [7.043, 0.992, 11.807], [5.922, 2.996, 7.132], [5.887, 7.631, 6.897], [8.022, 1.388, 10.545], [8.675, 8.676, 7.245], [2.09, 8.425, 13.955], [8.685, 10.321, 7.293], [9.3, 0.387, 10.631], [0.257, 4.085, 6.436], [2.465, 3.141, 7.06], [9.325, 4.968, 12.662], [2.119, 8.528, 7.579], [7.323, 1.287, 9.06], [10.026, 3.853, 7.889], [3.101, 0.407, 6.993], [5.366, 3.873, 5.872], [5.532, 5.1, 11.846], [0.922, 7.451, 7.642], [8.346, 3.753, 12.236], [6.856, 4.31, 12.269], [9.201, 5.213, 8.29], [2.78, 4.214, 12.312], [5.315, 5.141, 10.266], [3.167, 1.871, 7.741], [7.318, 8.254, 6.407], [10.239, 1.263, 22.698], [8.884, 8.267, 24.159], [3.634, 4.763, 24.168], [8.884, 4.762, 24.16], [10.252, 4.762, 22.691], [7.583, 3.01, 23.797], [10.252, 8.264, 22.69], [9.938, 4.687, 20.57], [4.949, 6.474, 18.556], [7.432, 8.392, 20.283], [2.337, 6.513, 23.798], [7.589, 6.514, 23.79], [1.932, 2.938, 18.617], [8.826, -0.473, 22.208], [6.434, 1.265, 24.226], [0.847, 1.237, 19.008], [8.687, 6.626, 20.09], [3.576, 3.005, 22.217], [2.217, 1.246, 20.466], [2.33, -0.485, 23.805], [9.875, 2.894, 18.623], [4.705, 8.214, 20.521], [7.484, 4.831, 20.118], [7.326, 2.921, 18.417], [5.984, 8.299, 18.838], [1.182, 1.263, 24.228], [6.105, 3.011, 22.413], [5.973, 1.304, 18.781], [3.386, 3.015, 20.096], [5.0, 4.763, 22.696], [0.856, 3.011, 22.415], [6.444, 4.768, 24.218], [8.775, 2.001, 16.071], [9.978, 1.279, 20.572], [3.588, 6.515, 22.214], [6.104, -0.483, 22.414], [4.988, 1.264, 22.705], [10.365, 4.69, 17.0], [3.386, -0.514, 20.087], [4.782, 4.741, 20.487], [6.445, 8.262, 24.22], [4.844, -0.475, 18.692], [6.115, 6.515, 22.402], [7.422, -0.292, 18.272], [7.583, -0.484, 23.797], [7.395, 1.238, 20.308], [4.999, 8.265, 22.698], [0.755, 8.41, 18.773], [3.626, 1.266, 24.186], [3.422, 6.39, 19.979], [8.827, 3.004, 22.209], [8.539, 2.975, 20.15], [1.193, 4.767, 24.222], [10.037, -0.441, 18.628], [3.633, 8.266, 24.17], [4.728, 1.301, 20.494], [0.856, -0.482, 22.414], [3.575, -0.473, 22.219], [6.094, 4.698, 18.702], [4.816, 3.057, 18.575], [2.331, 3.01, 23.804], [8.876, 1.265, 24.177], [7.415, 4.844, 16.846], [0.867, 6.514, 22.405], [3.938, 0.031, 14.965], [8.839, 6.515, 22.204], [8.628, -0.443, 20.087], [0.735, 4.631, 18.974], [9.974, 8.364, 20.554], [1.192, 8.26, 24.221], [2.229, 4.758, 20.422], [2.169, 5.932, 18.181], [5.884, 0.995, 16.524], [1.078, 2.446, 15.477], [7.466, 6.809, 16.331], [0.244, 8.558, 15.077], [3.813, 9.374, 13.41], [2.029, -0.367, 18.558], [8.804, 3.534, 17.044], [10.517, -0.161, 15.76], [10.221, 6.577, 18.833], [3.608, 0.127, 11.89], [10.612, 6.62, 14.768], [1.704, 7.308, 12.435], [8.691, 8.386, 15.901], [7.498, 6.841, 18.383], [0.068, 0.367, 13.041], [8.396, 2.532, 13.396], [1.251, 5.949, 16.279], [2.261, 8.108, 20.055], [7.425, -0.459, 16.235], [3.811, 2.537, 15.588], [10.082, 1.422, 14.685], [6.217, 8.44, 16.71], [2.533, 4.744, 15.459]]}, "run_times": ["melt and quench of 2 cells with the learned potential PET-MAD, 64 runs (167 atoms): 2,105 to 6,058 s each on 4 vCPUs (AMD EPYC, Intel Xeon).", "r²SCAN relaxation, 128 runs (167 atoms): 113 to 1,350 s each on 16 vCPUs (AMD EPYC, Intel Xeon).", "HSE06 single point, 4 runs (167 atoms): 551 to 1,048 s each on 16 vCPUs (Intel Xeon)."]}